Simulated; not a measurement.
{"formula": "Pd3BiSe", "space_group": "Imma", "property": "Bader charges", "method": {"name": "r²SCAN, with Bader's analysis of the density", "program": "our DFT code", "known_error": "In our tests on over 100 crystals, our DFT code's and VASP's mean charges of an element differed by 0.01 e in the median, and by about 0.3 e at most, in perchlorates, where our DFT code's match a calculation with all the electrons."}, "notes": ["A Bader charge is not an oxidation state: in a salt it's usually smaller, and in an alloy it also counts how the atoms share the space.", "Our own script averages the atoms' charges, and gives any maximum of the density on a bond between two like atoms of a non-metal or metalloid to those atoms.", "Electrons between the atoms, as in an electride, count as an atom's unless the density has a maximum there.", "The values leave out spin–orbit coupling."], "values": {"mean_charges_e": {"Pd": -0.12, "Bi": 0.65, "Se": -0.3}, "mean_basin_volumes_Å3": {"Pd": 18.1, "Bi": 24.1, "Se": 19.7}}, "structure": {"cell": {"a": 5.918, "b": 8.333, "c": 7.948}, "sites": [["Pd", "4e", 0, 0.25, 0.2063], ["Pd", "8g", 0.25, 0.5365, 0.25], ["Bi", "4e", 0, 0.25, 0.5513], ["Se", "4a", 0, 0, 0]], "relaxed_in": "r²SCAN", "starting_structure": "a calculated one from the Alexandria database"}, "ground_state": {"method": "r²SCAN", "program": "our DFT code", "energy_above_hull_meV_per_atom": 106, "magnetic_order": "none"}, "run_times": {"this_property": ["Our DFT code, r²SCAN single point with Bader charges (10 atoms, 500 k-points): 66 s on 4 vCPUs (Intel Xeon)."]}}